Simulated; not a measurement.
{"formula": "KMgInBr6", "space_group": "P-31c", "property": "relaxed structure and formation energy", "method": {"name": "r²SCAN+rVV10", "program": "dft"}, "notes": ["A learned potential took the relaxation's first steps, and DFT finished it. No distortion of lower symmetry was looked for, except any that an order of spins or orbitals brings, so the crystal may be unstable against one.", "The hull is built from a list of measured and predicted phases of these elements, in the same method. Most of those were relaxed by a learned potential and then loosely by DFT, which in a few left the potential's cell as it was.", "The formation energy is relative to bcc K, hcp Mg, fcc In and solid Br₂.", "Our list of phases has no other structure of this formula, so none was compared.", "The gap of a halide in r²SCAN+rVV10 is typically 25 to 35% too narrow, by our tests."], "values": {"formation_energy_eV_per_atom": -1.454, "energy_above_hull_meV_per_atom": 15, "cohesive_energy_eV_per_atom": 3.04, "band_gap_eV": 3.42, "gap_is_direct": false, "least_direct_gap_eV": 3.45, "density_g_per_cm3": 3.77, "volume_Å3_per_atom": 32.21, "magnetic_order": "none", "dimensions_of_bonding": 3, "is_polar": false, "nearest_neighbours_Å": {"Mg–Br": 2.67, "In–Br": 2.69, "K–Br": 3.22}, "neighbours": {"K": "6 Br at 3.22 Å [KBr₆ octahedron, angles 87 to 93°]", "Mg": "6 Br at 2.67 Å [MgBr₆ octahedron, angles 84 to 97°]", "In": "6 Br at 2.69 Å [InBr₆ octahedron, angles 84 to 97°]", "Br": "1 Mg at 2.67 Å, 1 In at 2.69 Å and 1 K at 3.22 Å"}, "shortest_distances_of_other_pairs_Å": {"Mg–In": 3.99}, "lowest_mixture_of_other_formulas": [{"formula": "KMgBr3", "space_group": "Pnma", "share_of_atoms": 0.556, "formation_energy_eV_per_atom": -1.839, "structure_is_from": "Alexandria"}, {"formula": "InBr3", "space_group": "C2/m", "share_of_atoms": 0.444, "formation_energy_eV_per_atom": -1.007, "structure_is_from": "the Materials Project"}], "energy_above_that_mixture_meV_per_atom": 15}, "structure": {"cell": {"a": 6.906, "c": 14.037}, "sites": [["K", "2b", 0, 0, 0], ["Mg", "2c", "1/3", "2/3", 0.25], ["In", "2d", "2/3", "1/3", 0.25], ["Br", "12i", 0.0018, 0.3698, 0.1399]], "relaxed_in": "r²SCAN+rVV10", "before_relaxation": {"source": "a calculated one from the Alexandria database", "space_group": "P-31c", "cell": {"a": 7.02, "c": 14.687}, "sites": [["K", "2b", 0, 0, 0], ["Mg", "2c", "1/3", "2/3", 0.25], ["In", "2d", "2/3", "1/3", 0.25], ["Br", "12i", 0.0024, 0.3721, 0.1437]]}}, "notes_on_the_results": {"notes": ["Through its 6 Br, Mg shares edges with 3 In. Through its 6 Br, In shares edges with 3 Mg. That count leaves out K.", "No moments survive from a start with parallel spins.", "The band gap is indirect, from M to Γ. The least direct gap lies at Γ."], "on_the_method": {"known_error": "On compounds with a large volume per atom in our tests, it missed measured formation enthalpies by 0.06 eV per atom and volumes by 1.7% on average. Its competing phases and elements may have used any of our builds. Put on one zero, their energies agreed within 0.13 meV per atom in nine of ten, but about one magnetic run in fifty ended in another state."}}, "run_times": {"relaxation_and_ground_state": ["The learned potential PET-MAD, first guess at the structure, which DFT may not use (18 atoms): 16 s on 4 vCPUs (Intel Xeon).", "r²SCAN+rVV10 single point, 2 runs (18 atoms): 8 s (75 k-points) and 9 s (32 k-points, spin-polarised) on 16 vCPUs (Intel Xeon).", "r²SCAN+rVV10 relaxation (18 atoms, 32 k-points, 6 steps): 12 s on 16 vCPUs (Intel Xeon).", "r²SCAN+rVV10 single point with band energies, 2 runs (18 atoms, 32 k-points): 7 s (bands at 9 k-points) and 9 s (bands at 29 k-points) on 16 vCPUs.", "Together these used 13 vCPU-minutes."]}}